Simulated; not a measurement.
{"formula": "CaWO4", "space_group": "I4_1/amd", "property": "surface energy and band edges", "of": {"face": "(1 0 1)", "termination": "Ca, with 2 O at 0.42 Å beneath it as cut"}, "method": {"name": "r²SCAN on a slab, with HSE06 for the band edges that are marked so", "program": "dft", "known_error": "In our tests on ten faces, ionisation energies were on average 0.4 eV off in HSE06 and 0.8 in r²SCAN, and up to 1.1 and 1.7 too low (MgO), and seven faces' affinities 0.3 and 0.4 eV off on average, and up to 0.9 and 1.2; the surface energy is untested."}, "notes": ["The band edges are the crystal's own, and leave out the face's states in the gap.", "The cut breaks 16.4 Ca–O (2.35 to 2.63 Å) bonds per nm², for the two new faces together.", "The slab is bare and stoichiometric. A learned potential (PET-OMat) chose its cut and starting positions, from which r²SCAN relaxed it, with its middle held. A reconstruction may have been missed.", "The values leave out spin–orbit coupling.", "The remaining notes are on the crystal's structure and ground state.", "In a wide-gap oxide of Ti, V, Nb, Ta, Mo or W, the gap in r²SCAN is typically 0 to 15% below the measured edge of absorption, by our tests."], "caution": "The crystal's structure or ground state is in some doubt; see the notes after the results.", "structure": {"origin_choice": 2, "cell": {"a": 7.367, "c": 6.648}, "sites": [["Ca", "4a", 0, 0.75, 0.125], ["W", "4b", 0, 0.25, 0.375], ["O", "16h", 0, 0.06, 0.2103]], "relaxed_in": "r²SCAN", "starting_structure": "a guess, made by putting other elements into a known structure and scaling its cell", "slab": {"atoms": 60, "thickness_A": 24.7, "surface_cell": {"a": 6.18, "b": 6.18, "gamma": 106.8}}}, "values": {"surface_energy_J_per_m2": 0.54, "ionisation_energy_eV": 6.69, "electron_affinity_eV": 1.77, "ionisation_energy_hse06_eV": 7.45, "electron_affinity_hse06_eV": 1.42, "gap_at_face_eV": 4.74, "filled_surface_states_above_valence_top_eV": 0.17, "tensile_surface_stress_averaged_over_directions_N_per_m": 0.0, "outer_atoms_move_out_from_slab_middle_A": {"Ca": -0.36}}, "ground_state": {"method": "r²SCAN", "program": "dft", "energy_above_hull_meV_per_atom": 55, "magnetic_order": "none"}, "notes_on_the_results": {"notes": ["The remaining notes are on the crystal's structure and ground state.", "The crystal lies 55 meV per atom above another structure of this formula, a measured one (COD 9009627) in space group I4_1/a."]}, "run_times": {"this_property": ["The learned potential PET-OMat, first guess at the structure, which DFT may not use (12 atoms): 10 s on 4 vCPUs (AMD EPYC).", "The learned potential PET-OMat, screening and relaxations of candidate slabs, 3 runs (at most 128 atoms): from 1.8 min (1 face) to 9.8 min (13 faces) on 16 vCPUs (AMD EPYC), summing to 14 min.", "r²SCAN relaxation in a fixed cell, 6 runs (9 k-points, cell with vacuum): from 11 s (24 atoms, 6 steps) to 24 s (60 atoms, 6 steps) on 16 vCPUs (AMD EPYC), summing to 96 s.", "r²SCAN single point, 8 runs: from 9 s (12 atoms, 80 k-points) to 46 s (36 atoms, 12 k-points, cell with vacuum) on 4 vCPUs, summing to 3.0 min.", "r²SCAN single point, 4 runs (cell with vacuum): from 13 s to 28 s (both of those: 36 atoms, 16 k-points) on 16 vCPUs, summing to 82 s.", "r²SCAN single point with band energies, 3 runs (cell with vacuum): from 28 s (36 atoms, 16 k-points, bands at 20 k-points) to 43 s (60 atoms, 12 k-points, bands at 16 k-points) on 16 vCPUs (AMD EPYC), summing to 1.7 min.", "r²SCAN single point with band energies, 2 runs (12 atoms, bands at 1 k-point): 7 s (3×3×3 k-mesh) and 8 s (45 k-points) on 4 vCPUs (Intel Xeon).", "HSE06 single point (12 atoms, 3×3×3 k-mesh): 7 s on 16 vCPUs (AMD EPYC).", "HSE06 single point, 3 runs (4 k-points, cell with vacuum): from 19 s (24 atoms) to 29 s (36 atoms) on 16 vCPUs (AMD EPYC), summing to 70 s.", "Together these used 5.6 vCPU-hours.", "These runs were for 3 cuts of its faces together."]}}